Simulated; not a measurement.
{"formula": "FeSe2", "space_group": "Pa-3", "property": "point defect", "of": {"defect": "O on Se's site"}, "method": {"name": "HSE06 supercell at one k-point, with the atoms held where r²SCAN left them after a search in PBEsol, and corrected for its size", "program": "VASP 6.6.1, with our DFT code for the band gap and the permittivities, and pydefect 0.10.1 for the correction"}, "notes": ["Charges from +4 to −2 were calculated, in a supercell of 48 atoms whose images lie 10.0 Å apart. There, at one mean-value k-point, away from Γ, VASP relaxed 26 defect structures with PBEsol, and then, with r²SCAN, the best at each charge that the defect held. A relaxation stops, often at its first step in the second functional, once it is predicted to gain under 4 meV more in the first or 8 meV in the second, and that gain is counted. One that runs out of steps may have up to 50 meV left. The size correction (after Kumagai and Oba) uses a static permittivity of 21, from our DFT code's perturbation theory with r²SCAN. That functional gives this crystal a direct gap of only 0.47 eV, so the permittivity is a rough one, from a coarse k-mesh that avoids the points of high symmetry.", "Each charge's spin was chosen at a k-point that splits degenerate levels, and in PBEsol unless another came close there, so a higher one may be the true one. An electron that might trap itself beside it wasn't sought. Only the nearest neighbours are listed, so longer bonds may be left out.", "HSE06 may make the gap of a non-magnetic compound of Fe far too wide, as it does pyrite's by over 1 eV, so levels may lie nearer one edge or both than is given.", "The remaining notes are on the crystal's structure and ground state.", "A real form can lie above another if it is made at high pressure or temperature. DFT can also misrank two forms, as r²SCAN puts rutile above anatase, and hcp Co above bcc."], "caution": "Some of these results are doubtful; see the notes after them.", "structure": {"cell": {"a": 5.771}, "sites": [["Fe", "4a", 0, 0, 0], ["Se", "8c", 0.3775, 0.3775, 0.3775]], "relaxed_in": "r²SCAN", "starting_structure": "a calculated one from the Materials Project"}, "values": {"host_band_gap_eV": 1.58}, "ground_state": {"method": "r²SCAN", "program": "our DFT code", "energy_above_hull_meV_per_atom": 52, "magnetic_order": "none"}, "notes_on_the_results": {"notes": ["VASP then ran HSE06 on four of the defect's structures and on the perfect cell, with the atoms held. Those are the states that were stable in r²SCAN or might become so, and the hybrid hasn't tested any other charge. The valence-band top is the perfect cell's highest level, moved by r²SCAN's step from its k-point to the true top, and the gap of 1.6 eV is HSE06's by our DFT code.", "The study in r²SCAN has these doubts. At a charge of +3 the search missed a lower structure, that of the next charge, so its energy and levels aren't settled. That charge may be the lowest in mid-gap, so the energy there isn't settled. The hybrid ran only on its structures, so a level beside a charge of +3 isn't settled here either.", "As the Fermi level rises through the gap, the defect's charge seems to go from +3 to 0. (+3/0) isn't settled, and came out 1.23 eV above the valence-band top and 0.35 eV below the conduction-band bottom. It takes more than one electron at once, but there the charge +2 lies 0.08 eV higher and +1 lies 0.04 eV higher, so near that a negative U isn't shown. No negative state was found to be stable in the gap.", "Counting from the valence-band top, the study from r²SCAN's energies, in the same gap, has (+3/+2) at 0.94 eV; (+2/0) at 1.33 eV. Not all of that study's levels are settled.", "At a charge of 0, it has 1 Se at 1.91 Å and 3 Fe at 2.42 to 2.49 Å, where Se had 3 Fe at 2.40 Å and 1 Se at 2.45 Å, and lies 0.3 Å off the site. At a charge of +3, with three unpaired electrons and 80% of the atoms' spin on three Fe, it has 2 Fe at 1.93 Å and 1 Se at 2.48 Å, where Se had 3 Fe at 2.40 Å and 1 Se at 2.45 Å (of which 1 Fe is now 2.67 Å away), and lies 0.3 Å off the site.", "At a charge of +2, HSE06 leaves a force of 1.6 eV/Å, net of any in the perfect cell, on an atom of a localised state that misses being stable by 0.08 eV, so that state might gain up to some tenths of an eV by relaxing.", "At a charge of +3 the host's own atoms have taken moments in the hybrid, which the runs without spin lack. That can make it far too stable, so these levels and energies can't be trusted.", "In r²SCAN another spin lay about as low at a charge of +3. The hybrid wasn't run with that spin, so such a charge may be more stable than it seems here.", "The remaining notes are on the crystal's structure and ground state.", "Another structure of this formula, a measured one (COD 9017436) in space group Pnnm, lies 31 meV per atom below the crystal.", "In r²SCAN, a gap as narrow as this crystal's is often half the real one, or less."], "on_the_method": {"known_error": "This sort of defect wasn't checked systematically, but donors' levels deeper than 0.1 eV were 0.3 eV from measured ones on average, and anion vacancies' 0.5 eV."}}, "run_times": {"this_property": ["Our DFT code, r²SCAN single point (12 atoms, 54 k-points): 8 s on 4 vCPUs (Intel Xeon).", "Our DFT code, HSE06 single point with band energies (12 atoms, 5×5×5 k-mesh, bands at 1 k-point): 2.2 min on 16 vCPUs (Intel Xeon).", "Our DFT code, r²SCAN single point with band energies (12 atoms, 5×5×5 k-mesh, bands at 4 k-points): 4 s on 4 vCPUs (AMD EPYC).", "Our DFT code, r²SCAN DFPT permittivity and Born charges with their ground state (12 atoms, 54 k-points): 4.0 min on 4 vCPUs (AMD EPYC).", "Our DFT code, r²SCAN DFPT Γ-point phonons with their ground state (12 atoms, 54 k-points): 12 min on 16 vCPUs (Intel Xeon).", "pydefect, finite-size charge corrections, 31 runs: 1 to 3 s each on 4 vCPUs, summing to 64 s.", "Its runs, timed or not, include those on the perfect crystal, and the semilocal search for the defect's structures."]}}